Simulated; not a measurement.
{"material": "amorphous Hf₀.₉Si₀.₁O₁.₄₅N₀.₃₆ on 4H-SiC", "family": "amorphous insulators on GaN and silicon carbide", "design": {"channel": "4H-SiC", "host": "Hf", "guest": "Si", "share": 0.1, "nitrogen": 0.2}, "what": "one cell of amorphous Hf₀.₉Si₀.₁O₁.₄₅N₀.₃₆", "formula": "Hf34N14O55Si4", "method": "Quenched from the melt with the learned potential PET-MAD, which also gave the vibrations, and relaxed with its cell in r²SCAN (our DFT code). The gap with vibrations is from one snapshot, so its difference from the gap at rest is noisy. A gap is at Γ. It passes over one filled level for every 20 anions, and up to as many empty ones that are spread over fewer than ten atoms. The optical permittivity is from r²SCAN in VASP.", "check_against_measurements": {"summary": "Barriers for holes were compared with 18 photoemission values from three groups, mostly of simple oxides on GaN. A change of insulator within one group's values was 0.63 eV off, against 1.03 eV for predicting no change, but among the metal oxides alone it was hardly better than predicting no change. Barriers for electrons failed the same check (1.6 eV off, no better than no change), and oxynitrides, the interface's own dipole and the other properties are unchecked.", "properties": {"barrier for holes": {"bar": "missed, with an error in a change of 0.63 eV, where 0.5 was allowed and predicting no change gives 1.03", "least_change_taken_as_resolved": "0.65 eV"}}, "failed": {"barrier for electrons": "an error in a change of 1.63 eV, against a bar of 0.50 and 1.60 for predicting no change"}}, "known_limit": "Against 12 measured cases on GaN and SiC, ten of this method's conduction edges were within about 0.8 eV, as often high as low. MgO's was about 3 eV too low, and that of an oxide of Al and Ti 1.5 eV too high. So a change in the barrier for electrons between insulators was no better than predicting none.", "caveats": ["By our own rule, a cell is partly crystallised if its cations' strongest Bragg peak is over half a perfect crystal's. Glassy ones have 0.15 to 0.4 of it, and some lie between.", "The hybrid's gaps of these glasses can miss those of real films by about 2 eV either way. Silica's is 9.9 eV against a measured 8.9 (Afanas'ev and Stesmans, 2000), and MgO's barriers on GaN are 2.3 eV for holes and 0.1 for electrons, against a measured 1.2 and 2.8 (Supardan and colleagues, 2019)."], "quench_ps": 14.1, "partly_crystallised": true, "density_g_cm3": 8.894, "optical_permittivity_zz": 4.612, "gap_ev": {"r2scan": 3.543, "hse06": 4.438, "dielectric_dependent_pbe0": 4.912, "dielectric_dependent_pbe0_with_vibrations": 4.693}, "cations": {"Hf": {"anions_around": 6.382, "median_bond_angstrom": 2.128}, "Si": {"anions_around": 4.0, "median_bond_angstrom": 1.656}}, "largest_force_left_ev_angstrom": 0.045, "structure_from_learned_potential": {"lattice_angstrom": [[11.083, 0.0, 0.0], [0.0, 11.083, 0.0], [0.0, 0.0, 11.083]], "sites_fractional": [["Hf", 0.9785, 0.7487, 0.2726], ["O", 0.2684, 0.4053, 0.6139], ["O", 0.7339, 0.2522, 0.8273], ["Hf", 0.2298, 0.3084, 0.763], ["O", 0.742, 0.8414, 0.0427], ["O", 0.8036, 0.1137, 0.0622], ["O", 0.5332, 0.8914, 0.871], ["Si", 0.2716, 0.0129, 0.1708], ["O", 0.1293, 0.8816, 0.7382], ["O", 0.1273, 0.8454, 0.3479], ["O", 0.5182, 0.6609, 0.0024], ["O", 0.6039, 0.4763, 0.8201], ["O", 0.3173, 0.3577, 0.1893], ["N", 0.0944, 0.4447, 0.0888], ["Hf", 0.4313, 0.0389, 0.8102], ["Hf", 0.3185, 0.0274, 0.557], ["Si", 0.4999, 0.6385, 0.1482], ["O", 0.3938, 0.3798, 0.8236], ["Hf", 0.9227, 0.5056, 0.1366], ["Hf", 0.9829, 0.0575, 0.0548], ["O", 0.0822, 0.6784, 0.9237], ["Hf", 0.9596, 0.5689, 0.808], ["Hf", 0.556, 0.2973, 0.7834], ["Si", 0.0875, 0.3561, 0.9638], ["O", 0.9864, 0.6869, 0.4544], ["O", 0.5438, 0.7726, 0.1917], ["O", 0.9153, 0.0458, 0.6695], ["Hf", 0.8037, 0.2906, 0.9932], ["N", 0.2675, 0.5495, 0.413], ["O", 0.9786, 0.2503, 0.9764], ["O", 0.9084, 0.685, 0.0936], ["N", 0.8051, 0.3578, 0.1666], ["Hf", 0.6293, 0.3894, 0.2432], ["Hf", 0.6827, 0.825, 0.7909], ["O", 0.0346, 0.465, 0.5519], ["Hf", 0.4497, 0.5689, 0.8538], ["O", 0.754, 0.9783, 0.8496], ["N", 0.5605, 0.1327, 0.6892], ["N", 0.5867, 0.5607, 0.2454], ["Hf", 0.0879, 0.3021, 0.4988], ["Hf", 0.7506, 0.0952, 0.7246], ["O", 0.2123, 0.272, 0.9504], ["Hf", 0.4017, 0.4313, 0.4813], ["Hf", 0.2044, 0.6111, 0.0456], ["Hf", 0.7264, 0.9734, 0.1711], ["Hf", 0.1562, 0.8676, 0.9178], ["O", 0.1405, 0.002, 0.535], ["Hf", 0.3596, 0.2126, 0.3052], ["N", 0.2377, 0.7481, 0.5337], ["O", 0.7564, 0.1034, 0.3128], ["Hf", 0.5811, 0.2141, 0.5163], ["Hf", 0.8797, 0.5325, 0.4641], ["Hf", 0.0471, 0.0174, 0.3334], ["O", 0.1475, 0.9786, 0.1035], ["Hf", 0.4616, 0.8651, 0.0419], ["O", 0.7249, 0.6325, 0.4886], ["O", 0.0107, 0.3953, 0.333], ["O", 0.4441, 0.782, 0.4191], ["O", 0.0845, 0.0541, 0.894], ["O", 0.3471, 0.1352, 0.1323], ["N", 0.927, 0.9273, 0.2122], ["O", 0.7727, 0.376, 0.4071], ["N", 0.5635, 0.6881, 0.7237], ["O", 0.0088, 0.1579, 0.2094], ["N", 0.126, 0.6418, 0.2197], ["O", 0.7078, 0.9075, 0.625], ["N", 0.5057, 0.3183, 0.3649], ["O", 0.8288, 0.5269, 0.6706], ["O", 0.5043, 0.5853, 0.5086], ["Hf", 0.0729, 0.8187, 0.5607], ["N", 0.5483, 0.3715, 0.6077], ["O", 0.7445, 0.1442, 0.5365], ["Si", 0.8653, 0.783, 0.9937], ["O", 0.2957, 0.7533, 0.9733], ["O", 0.9837, 0.1685, 0.436], ["O", 0.0824, 0.2407, 0.6678], ["O", 0.4697, 0.1859, 0.9109], ["O", 0.5579, 0.3397, 0.0846], ["O", 0.8296, 0.7198, 0.8615], ["O", 0.6971, 0.8684, 0.3457], ["O", 0.8697, 0.4692, 0.9585], ["O", 0.8647, 0.5944, 0.2904], ["O", 0.2346, 0.06, 0.3099], ["O", 0.9399, 0.917, 0.4592], ["O", 0.0472, 0.6677, 0.6789], ["Hf", 0.7764, 0.9757, 0.4693], ["Hf", 0.3842, 0.3111, 0.0235], ["O", 0.3402, 0.4978, 0.9921], ["N", 0.2881, 0.1248, 0.7068], ["O", 0.3288, 0.6136, 0.7156], ["N", 0.2427, 0.3035, 0.4052], ["Hf", 0.6034, 0.7078, 0.3671], ["O", 0.9715, 0.8819, 0.9726], ["Hf", 0.0818, 0.0629, 0.717], ["Hf", 0.1836, 0.5741, 0.5962], ["Hf", 0.6454, 0.5411, 0.6411], ["Hf", 0.872, 0.2493, 0.3076], ["N", 0.0913, 0.4323, 0.8284], ["O", 0.3409, 0.8868, 0.1887], ["O", 0.4092, 0.9111, 0.6563], ["O", 0.3247, 0.9695, 0.9407], ["Hf", 0.4186, 0.7351, 0.6024], ["O", 0.3564, 0.6314, 0.1851], ["O", 0.562, 0.9961, 0.1101], ["Hf", 0.1819, 0.4489, 0.275], ["Hf", 0.2707, 0.7266, 0.3351], ["O", 0.4402, 0.1072, 0.4492]]}, "structure_after_r2scan": {"lattice_angstrom": [[10.92, -0.535, -0.286], [-0.535, 11.263, 0.121], [-0.286, 0.121, 11.05]], "sites_fractional": [["Hf", 0.9684, 0.7286, 0.2705], ["O", 0.2722, 0.4092, 0.6138], ["O", 0.7347, 0.2679, 0.8222], ["Hf", 0.2279, 0.3071, 0.7587], ["O", 0.7376, 0.8381, 0.0201], ["O", 0.8118, 0.1157, 0.0948], ["O", 0.5364, 0.9154, 0.8728], ["Si", 0.2742, 0.0158, 0.1666], ["O", 0.115, 0.8729, 0.7369], ["O", 0.1241, 0.8327, 0.3403], ["O", 0.516, 0.6807, 0.0075], ["O", 0.6092, 0.4931, 0.8286], ["O", 0.3118, 0.3565, 0.1846], ["N", 0.0979, 0.4354, 0.0802], ["Hf", 0.4351, 0.0546, 0.8143], ["Hf", 0.332, 0.0521, 0.5573], ["Si", 0.5055, 0.6565, 0.1537], ["O", 0.3974, 0.385, 0.8295], ["Hf", 0.9306, 0.4953, 0.1358], ["Hf", 0.9695, 0.0376, 0.0359], ["O", 0.071, 0.6671, 0.928], ["Hf", 0.9644, 0.5534, 0.8112], ["Hf", 0.5588, 0.313, 0.7814], ["Si", 0.0876, 0.348, 0.9561], ["O", 0.9791, 0.6754, 0.4509], ["O", 0.5608, 0.7925, 0.198], ["O", 0.9088, 0.044, 0.6521], ["Hf", 0.8026, 0.2764, 0.9929], ["N", 0.266, 0.5455, 0.4056], ["O", 0.9735, 0.2381, 0.9669], ["O", 0.8785, 0.6665, 0.096], ["N", 0.8024, 0.3463, 0.1636], ["Hf", 0.6471, 0.4174, 0.2545], ["Hf", 0.6861, 0.8481, 0.8151], ["O", 0.027, 0.4474, 0.5339], ["Hf", 0.4552, 0.5762, 0.858], ["O", 0.7964, 0.0155, 0.8682], ["N", 0.5589, 0.1506, 0.6868], ["N", 0.5862, 0.5806, 0.2552], ["Hf", 0.0751, 0.2876, 0.484], ["Hf", 0.7482, 0.1097, 0.7241], ["O", 0.2085, 0.271, 0.9451], ["Hf", 0.403, 0.4392, 0.4808], ["Hf", 0.2073, 0.6077, 0.0449], ["Hf", 0.7164, 0.9399, 0.1938], ["Hf", 0.1508, 0.8656, 0.9195], ["O", 0.1543, 0.9934, 0.5313], ["Hf", 0.3606, 0.2221, 0.3031], ["N", 0.2363, 0.7362, 0.5304], ["O", 0.7518, 0.0802, 0.3201], ["Hf", 0.6028, 0.2503, 0.5079], ["Hf", 0.8653, 0.5216, 0.4794], ["Hf", 0.0508, 0.9971, 0.3297], ["O", 0.1452, 0.9756, 0.0932], ["Hf", 0.4561, 0.8742, 0.0391], ["O", 0.7269, 0.6339, 0.4961], ["O", 0.0118, 0.3589, 0.3112], ["O", 0.4419, 0.7882, 0.4224], ["O", 0.0759, 0.0445, 0.8818], ["O", 0.3537, 0.1427, 0.1311], ["N", 0.9152, 0.9064, 0.2117], ["O", 0.7479, 0.3729, 0.4221], ["N", 0.5658, 0.7075, 0.7366], ["O", 0.0261, 0.1324, 0.1956], ["N", 0.1093, 0.6253, 0.2119], ["O", 0.696, 0.9348, 0.6474], ["N", 0.5059, 0.3438, 0.3629], ["O", 0.826, 0.5175, 0.6715], ["O", 0.4991, 0.6037, 0.5253], ["Hf", 0.0763, 0.8048, 0.5599], ["N", 0.553, 0.3916, 0.6083], ["O", 0.7538, 0.163, 0.5432], ["Si", 0.8533, 0.7642, 0.9911], ["O", 0.2888, 0.759, 0.9692], ["O", 0.9722, 0.1394, 0.4203], ["O", 0.0796, 0.2298, 0.6559], ["O", 0.4786, 0.1997, 0.9152], ["O", 0.5531, 0.3668, 0.0989], ["O", 0.8171, 0.7169, 0.8535], ["O", 0.7065, 0.8652, 0.377], ["O", 0.8743, 0.4544, 0.9567], ["O", 0.854, 0.558, 0.2921], ["O", 0.2416, 0.0537, 0.3063], ["O", 0.9439, 0.9029, 0.4656], ["O", 0.0522, 0.6491, 0.6742], ["Hf", 0.8013, 0.9965, 0.4904], ["Hf", 0.3881, 0.3183, 0.0237], ["O", 0.3397, 0.5045, 0.9917], ["N", 0.2872, 0.1342, 0.7091], ["O", 0.3298, 0.6189, 0.7216], ["N", 0.2413, 0.2957, 0.4065], ["Hf", 0.6, 0.7124, 0.387], ["O", 0.9731, 0.8601, 0.9792], ["Hf", 0.0825, 0.0519, 0.7057], ["Hf", 0.1827, 0.5643, 0.5945], ["Hf", 0.6466, 0.5641, 0.6557], ["Hf", 0.88, 0.2057, 0.2583], ["N", 0.0891, 0.4245, 0.8186], ["O", 0.3441, 0.897, 0.1828], ["O", 0.4003, 0.9252, 0.6553], ["O", 0.3236, 0.9748, 0.9382], ["Hf", 0.4195, 0.753, 0.6108], ["O", 0.3579, 0.6496, 0.1841], ["O", 0.5751, 0.0014, 0.1027], ["Hf", 0.1817, 0.434, 0.2678], ["Hf", 0.2678, 0.7221, 0.3385], ["O", 0.4549, 0.1297, 0.4441]]}, "run_times": ["r²SCAN and HSE06 on the channel's crystal in our DFT code (8 atoms): 8 s on 16 vCPUs (Intel Xeon).", "melt, quench and vibrations of the glass with PET-MAD, 6 runs (107 atoms): 871 to 2,624 s each on 4 vCPUs (AMD EPYC, Intel Xeon).", "r²SCAN relaxation of the glass in our DFT code, 6 runs (107 atoms): 244 to 1,054 s each on 16 vCPUs (AMD EPYC, Intel Xeon).", "levels of the glass in our DFT code, once with HSE06 and twice with dielectric-dependent PBE0, 6 runs (107 atoms): 476 to 722 s each on 16 vCPUs (AMD EPYC, Intel Xeon).", "melt and quench of the insulator on the channel with PET-MAD, 10 runs (272 atoms): 1,197 to 1,606 s each on 16 vCPUs (AMD EPYC).", "r²SCAN relaxation of the stack in our DFT code, 10 runs (368 atoms): 251 to 639 s each on 16 vCPUs (Intel Xeon)."]}